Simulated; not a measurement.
{"formula": "La2SiO5", "space_group": "C2/c", "property": "point defect", "of": {"defect": "interstitial H"}, "method": {"name": "r²SCAN supercell at one k-point, searched from several starting structures in PBEsol, corrected for its size, and set against HSE06's band edges", "program": "VASP 6.6.1, with our DFT code for the band edges and the permittivity, and pydefect 0.10.1 for the correction", "known_error": "Hydrogen's levels were 0.07 eV from measured ones on average in eight semiconductors, though in wide gaps it came out deep where a shallow state is also seen; formation energies were 0.5 eV off for Schottky and Frenkel pairs, nearly all in halides, and a like calculation of neutral oxygen vacancies was 0.8 eV off."}, "notes": ["Charges from +1 to −1 were calculated, in a supercell of 96 atoms whose images lie 11.1 Å apart. There, at one mean-value k-point, away from Γ, VASP relaxed eleven defect structures with PBEsol, and then, with r²SCAN, the best at each charge that the defect held. A relaxation stops, often at its first step in the second functional, once it is predicted to gain under 4 meV more in the first or 8 meV in the second, and that gain is counted. One that runs out of steps may have up to 50 meV left. The size correction (after Kumagai and Oba) uses a static permittivity of 13 to 22 by axis.", "Only its likeliest places were calculated, so a lower one may have been missed. Only the nearest neighbours are listed, so longer bonds may be left out. HSE06 often makes so wide a gap too narrow, by a few tenths of an eV or, in the widest, by over 2 eV, so levels may lie further from one edge or both than is given, and one just inside the true gap may be missed. The edges' error also passes into the formation energies of charged states, and of those with a shallow or localised carrier.", "The remaining notes are on the crystal's structure and ground state.", "The gap in r²SCAN is typically 20 to 30% too narrow, by our tests."], "caution": "Some of these results are doubtful; see the notes after them.", "structure": {"cell": {"a": 14.846, "b": 7.052, "c": 11.072, "beta": 121.6}, "sites": [["La", "8f", 0.0369, 0.2495, 0.4628], ["La", "8f", 0.1461, 0.1235, 0.8313], ["Si", "8f", 0.1787, 0.4153, 0.3126], ["O", "8f", 0.0167, 0.0891, 0.8947], ["O", "8f", 0.0964, 0.5143, 0.1589], ["O", "8f", 0.118, 0.2203, 0.3124], ["O", "8f", 0.1913, 0.4448, 0.9386], ["O", "8f", 0.2067, 0.13, 0.6649]], "relaxed_in": "r²SCAN", "starting_structure": "a calculated one from the Alexandria database"}, "values": {"host_band_gap_eV": 6.28, "stable_charges": [1, -1], "transition_levels": [{"charges": "+1/-1", "above_valence_band_eV": 4.02, "below_conduction_band_eV": 2.26}], "formation_energy_with_fermi_level_at_valence_band_top_eV": {"+1": -2.48, "-1": 5.55}, "formation_energy_with_fermi_level_in_mid_gap_eV": 0.66, "growth_for_these_energies": {"favours_the_defect": "most", "chemical_potentials_from_elements_at_0_K_eV": {"H": -0.71}, "in_equilibrium_with": ["H₂ gas at 1000 K and 1 bar"]}}, "ground_state": {"method": "r²SCAN", "program": "our DFT code", "energy_above_hull_meV_per_atom": 23, "magnetic_order": "none"}, "notes_on_the_results": {"notes": ["Aligned by the mean electrostatic potential, HSE06's valence-band top lies 0.73 eV below r²SCAN's, and its conduction-band bottom 0.41 eV above r²SCAN's, whose gap is 5.15 eV with the supercell's settings. Unless it is said below, a deep level stays put while those edges move, so its depth changes by that edge's shift.", "The level (+1/−1) takes more than one electron at once (negative U), and there the charge 0 lies 1.15 eV higher with its electron self-trapped (and its self-interaction taken out).", "At a charge of +1, it has 1 O at 0.98 Å. At a charge of −1, it has 3 La at 2.47 to 2.64 Å, 7 O at 2.56 to 2.88 Å and 2 Si at 2.81 to 2.98 Å.", "Much of the conduction-band bottom lies on La, whose 4f levels r²SCAN misplaces, so the defect's levels are less sure than usual.", "These further numbers aren't settled. The distortion that traps the electron costs 1.22 eV, so that its light would peak at 3.95 eV.", "With the Fermi level at the valence-band top, the formation energy is 2.68 eV at a charge of 0. By these runs that charge is never stable.", "H₂ is taken as no richer than at 1000 K and 1 bar, and all else is at 0 K. Steam and hydrogen's other gaseous compounds are counted only as solids at 0 K, so in a crystal that hydrogen reduces easily the true formation energy is higher. With the Fermi level less than 2.48 eV above the valence-band top, or less than 0.73 eV below the conduction-band bottom, its energy is below zero, so it would form until it had pushed the Fermi level back.", "The remaining notes are on the crystal's structure and ground state.", "The crystal lies 23 meV per atom above another structure of this formula, one from the Materials Project in space group P2_1/c."]}, "run_times": {"this_property": ["Our DFT code, r²SCAN single point (32 atoms, 24 k-points): 18 s on 4 vCPUs (AMD EPYC).", "Our DFT code, HSE06 single point with band energies (32 atoms, 12 k-points, bands at 1 k-point): 3.1 min on 16 vCPUs (AMD EPYC).", "Our DFT code, r²SCAN single point with band energies (32 atoms, 45 k-points, bands at 4 k-points): 12 s on 16 vCPUs (AMD EPYC).", "Our DFT code, r²SCAN DFPT Γ-point phonons, permittivity and Born charges with their ground state (32 atoms, 24 k-points, further k-points of its own for the field's response): 1.7 min on 16 vCPUs (AMD EPYC).", "pydefect, finite-size charge corrections, 19 runs: 2 to 5 s each on 4 vCPUs (AMD EPYC), summing to 52 s.", "Its runs, timed or not, include those on the perfect crystal, and any on an element, but not those behind its hull of competing phases."]}}